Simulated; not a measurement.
{"formula": "Ca8As5I", "space_group": "I-4", "property": "effective masses", "method": {"name": "r²SCAN+rVV10 without spin–orbit coupling or phonons, as the bare bands' conductivity masses, averaged over each edge's carriers at 300 K", "program": "The DFT code and BoltzTraP2 26.3.1", "known_error": "In our tests against HSE06 with spin–orbit coupling, r²SCAN's mean masses were 8% off for the electrons of 12 semiconductors and 13% off for the holes of nine, which were mostly too light."}, "notes": ["A carrier's mass is the harmonic mean over directions.", "The distance to the next band is the least at one k-point, among the states within 0.1 eV of the edge.", "Spin–orbit coupling on its heavy atoms can change the masses markedly.", "Spin–orbit coupling splits a degenerate valence top, and can make the holes' density-of-states mass lighter.", "Coordinates of k are in the reciprocal axes of the conventional cell.", "The remaining notes are on the crystal's structure and ground state.", "The gap in r²SCAN+rVV10 is typically 20 to 30% too narrow, by our tests."], "structure": {"cell": {"a": 9.034, "c": 8.933}, "sites": [["Ca", "8g", 0.0697, 0.3086, 0.9298], ["Ca", "8g", 0.0771, 0.1615, 0.3079], ["As", "2a", 0, 0, 0], ["As", "8g", 0.1342, 0.2479, 0.6191], ["I", "2c", 0, 0.5, 0.25]], "relaxed_in": "r²SCAN+rVV10", "starting_structure": "a calculated one from the Alexandria database"}, "values": {"electron_mass_mₑ": 1.8, "electron_masses_by_direction_mₑ": {"in the ab plane": 1.7, "along c": 2.0}, "electron_density_of_states_mass_mₑ": 6.1, "effective_density_of_conduction_states_at_300_K_per_cm3": 3.8e+20, "conduction_bottom_at": "near k = (0.25, 0.7, 0.13)", "distance_to_the_next_conduction_band_eV": 0.01, "hole_mass_mₑ": 0.67, "hole_masses_by_direction_mₑ": {"in the ab plane": 0.6, "along c": 0.87}, "hole_density_of_states_mass_mₑ": 1.0, "effective_density_of_valence_states_at_300_K_per_cm3": 2.6e+19, "valence_top_at": "Γ", "distance_to_the_next_valence_band_eV": 0.0}, "ground_state": {"method": "r²SCAN+rVV10", "program": "dft", "energy_above_hull_meV_per_atom": 2, "magnetic_order": "none"}, "notes_on_the_results": {"notes": ["Two bands meet at the valence top, to within 5 meV."]}, "run_times": {"this_property": ["r²SCAN+rVV10 single point with band energies, 6 runs (14 atoms, 3×3×3 k-mesh): from 12 s (bands at 32 k-points) to 45 s (bands at 320 k-points) on 16 vCPUs (Intel Xeon), summing to 3.2 min.", "r²SCAN+rVV10 single point with band energies (14 atoms, 3×3×3 k-mesh, bands at 1 k-point): 8 s on 4 vCPUs (Intel Xeon).", "BoltzTraP2, band interpolation and Boltzmann transport (14 atoms, 9 bands, 583 irreducible k-points): 14 s on 4 vCPUs (AMD EPYC).", "Together these used 53 vCPU-minutes."]}}